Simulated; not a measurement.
{"formula": "InGa2As3", "space_group": "Cc", "property": "point defect", "of": {"defect": "In vacancy"}, "method": {"name": "HSE06 supercell at one k-point, with the atoms held where r²SCAN+rVV10 left them after a search in PBEsol, and corrected for its size", "program": "VASP 6.6.1, with our DFT code for the band gap and the permittivities, and pydefect 0.10.1 for the correction", "known_error": "This sort of defect wasn't checked systematically, but donors' levels deeper than 0.1 eV were 0.3 eV from measured ones on average, and anion vacancies' 0.5 eV."}, "notes": ["Charges from +1 to −3 were calculated, in a supercell of 48 atoms whose images lie 10.8 Å apart. There, at one mean-value k-point, away from Γ, VASP relaxed 26 defect structures with PBEsol, and then, with r²SCAN+rVV10, the best at each charge that the defect held. A relaxation stops, often at its first step in the second functional, once it is predicted to gain under 4 meV more in the first or 8 meV in the second, and that gain is counted. One that runs out of steps may have up to 50 meV left. The size correction (after Kumagai and Oba) uses a static permittivity of 14.3 to 14.4 by axis."], "caution": "Some of these results are doubtful; see the notes after them.", "structure": {"cell": {"a": 7.085, "b": 12.295, "c": 7.073, "beta": 109.27}, "sites": [["In", "4a", 0, 0.086, 0], ["Ga", "4a", 0.0003, 0.417, -0.0001], ["Ga", "4a", 0.4992, 0.246, -0.0006], ["As", "4a", 0.364, 0.4071, 0.1102], ["As", "4a", 0.3675, 0.2399, 0.6302], ["As", "4a", 0.3918, 0.0817, 0.1321]], "relaxed_in": "r²SCAN+rVV10", "starting_structure": "a calculated one from the Alexandria database"}, "values": {"host_band_gap_eV": 1.01, "stable_charges": [1, -3], "transition_levels": [{"charges": "+1/-3", "above_valence_band_eV": 0.71, "below_conduction_band_eV": 0.3}]}, "ground_state": {"method": "r²SCAN+rVV10", "program": "our DFT code", "energy_above_hull_meV_per_atom": 11, "magnetic_order": "none"}, "notes_on_the_results": {"notes": ["VASP then ran HSE06 on four of the defect's structures and on the perfect cell, with the atoms held. Those are the states that were stable in r²SCAN or might become so, and the hybrid hasn't tested any other charge. The valence-band top is the perfect cell's highest level, moved by r²SCAN's step from its k-point to the true top, and the gap of 1.0 eV is HSE06's by our DFT code.", "As the Fermi level rises through the gap, the defect's charge goes from +1 to −3. (+1/−3) lies 0.71 eV above the valence-band top and 0.30 eV below the conduction-band bottom. It takes more than one electron at once (negative U), and there the charge 0 lies 0.18 eV higher, −1 lies 0.35 eV higher and −2 lies 0.54 eV higher by a hydrogen-like estimate.", "Counting from the valence-band top, the study from r²SCAN+rVV10's energies, in the same gap, has (+1/−3) at 0.58 eV.", "At a charge of −3, its 4 nearest As (at first 2.62 Å away) move about 0.4 Å inwards. At a charge of +1, one As atom nearby moves 2.5 Å, into the empty site, and then has 3 As at 2.52 Å.", "At a charge of −1 or above, the vacancy's holes can bond the anions around it in many ways. So further starting structures brought those anions together, or moved one towards the empty site. The most promising new structures, if any, were also relaxed in r²SCAN+rVV10, and count where it finds them clearly lower. A still lower one isn't ruled out. That near the conduction-band bottom, and at so high a charge, (+1/−3) may not lie in the gap at all, given the error of the correction for the cell's size.", "At a charge of +1 it has in effect become As on In's site beside a vacancy of As. No barrier to that change was calculated, so a plain vacancy may persist, with other levels. Only the nearest neighbours are listed, so longer bonds may be left out.", "The remaining notes are on the crystal's structure and ground state.", "At its size, the gap in r²SCAN+rVV10 is typically 20 to 40% too narrow, by our tests, and can be under half the real one."]}, "run_times": {"this_property": ["Our DFT code, r²SCAN single point, 2 runs (12 atoms): 11 s (36 k-points) and 29 s (135 k-points) on 4 vCPUs (AMD EPYC).", "Our DFT code, r²SCAN single point with band energies (12 atoms, 100 k-points, bands at 150 k-points): 32 s on 16 vCPUs (AMD EPYC).", "Our DFT code, r²SCAN single point with band energies, 2 runs (12 atoms): 19 s (4×4×4 k-mesh, bands at 4 k-points) and 25 s (100 k-points, bands at 5 k-points) on 4 vCPUs (AMD EPYC).", "Our DFT code, HSE06 single point with band energies (12 atoms, 4×4×4 k-mesh, bands at 2 k-points): 3.1 min on 16 vCPUs (AMD EPYC).", "Our DFT code, r²SCAN DFPT Γ-point phonons, permittivity and Born charges with their ground state (12 atoms, 135 k-points, further k-points of its own for the field's response): 3.8 min on 16 vCPUs (AMD EPYC).", "pydefect, finite-size charge corrections, 30 runs: 2 to 3 s each on 4 vCPUs (AMD EPYC), summing to 74 s.", "Its runs, timed or not, include those on the perfect crystal, and the semilocal search for the defect's structures."]}}